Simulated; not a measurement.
{"formula": "Nb2Pd4Au3", "space_group": "C2/m", "property": "relaxed structure and formation energy", "method": {"name": "r²SCAN", "program": "our DFT code", "known_error": "On alloys and other crystals with few anions or none in our tests, it missed measured formation enthalpies by 0.05 eV per atom and volumes by 1.5% on average. Its competing phases and elements may have used any of our builds. Put on one zero, their energies agreed within 0.13 meV per atom in nine of ten, but about one magnetic run in fifty ended in another state."}, "notes": ["A learned potential took the relaxation's first steps, and DFT finished it. No distortion of lower symmetry was looked for, except any that an order of spins or orbitals brings, so the crystal may be unstable against one.", "The values with spin–orbit coupling rest on a further run, with no atom moved. All the others leave it out. In our tests on six compounds, our DFT code and VASP differed by 0.01 eV per atom on average in the coupling's effect on the formation energy.", "The hull is built from a list of measured and predicted phases of these elements, in the same method. Most of those were relaxed by a learned potential and then loosely by DFT, which in a few left the potential's cell as it was.", "In our tests the cohesive energies of 22 transition metals missed by 0.4 eV per atom on average, and a compound carries its elements' errors in proportion.", "The states at the Fermi level are averaged over about 0.1 eV.", "A label such as Pd1 counts that element's sites, in the structure's order.", "The formation energy is relative to bcc Nb, fcc Pd (ferromagnetic in r²SCAN, unlike the real metal; the moments lower that metal by about 10 meV per Pd atom) and fcc Au.", "Our list of phases has no other structure of this formula, so none was compared."], "structure": {"cell": {"a": 8.913, "b": 3.951, "c": 8.618, "beta": 107.64}, "sites": [["Nb", "4i", 0.3305, 0, 0.777], ["Pd", "4i", 0.0009, 0, 0.6775], ["Pd", "4i", 0.332, 0, 0.1076], ["Au", "2a", 0, 0, 0], ["Au", "4i", 0.3313, 0, 0.4404]], "relaxed_in": "r²SCAN", "before_relaxation": {"source": "a calculated one from the Alexandria database", "space_group": "C2/m", "cell": {"a": 8.993, "b": 3.992, "c": 8.681, "beta": 107.61}, "sites": [["Nb", "4i", 0.3309, 0, 0.7773], ["Pd", "4i", 0.0008, 0, 0.6769], ["Pd", "4i", 0.332, 0, 0.1076], ["Au", "2a", 0, 0, 0], ["Au", "4i", 0.3312, 0, 0.4403]]}}, "values": {"formation_energy_eV_per_atom": -0.326, "energy_above_hull_meV_per_atom": 16, "cohesive_energy_eV_per_atom": 4.72, "band_gap_eV": 0.0, "states_at_fermi_level_per_eV_per_atom": 0.34, "unenhanced_sommerfeld_coefficient_mJ_per_K2_per_mol_of_atoms": 0.8, "density_g_per_cm3": 13.81, "volume_Å3_per_atom": 16.07, "magnetic_order": "none", "formation_energy_with_spin_orbit_eV_per_atom": -0.344, "band_gap_with_spin_orbit_eV": 0.0, "states_at_fermi_level_with_spin_orbit_per_eV_per_atom": 0.34, "dimensions_of_bonding": 3, "is_polar": false, "nearest_neighbours_Å": {"Nb–Pd": 2.78, "Pd–Au": 2.78, "Nb–Au": 2.8, "Pd–Pd": 2.8}, "neighbours": {"Nb": "7 Pd at 2.78 to 2.87 Å and 5 Au (2 at 2.80, 2 at 2.85 and 1 at 2.90 Å) [cuboctahedron]", "Pd1": "3 Nb (2 at 2.78 and 1 at 2.80 Å), 6 Au at 2.78 to 2.91 Å and 3 Pd (2 at 2.81 and 1 at 3.05 Å) [cuboctahedron]", "Pd2": "4 Pd (2 at 2.80 and 2 at 2.81 Å), 4 Au (2 at 2.80, 1 at 2.82 and 1 at 2.87 Å) and 4 Nb (2 at 2.80, 1 at 2.85 and 1 at 2.87 Å) [cuboctahedron]", "Au1": "8 Pd (2 at 2.78, 4 at 2.80 and 2 at 2.82 Å) and 4 Nb at 2.85 Å [cuboctahedron]", "Au2": "3 Nb (2 at 2.80 and 1 at 2.90 Å), 3 Au (2 at 2.82 and 1 at 2.87 Å) and 6 Pd at 2.82 to 2.91 Å [cuboctahedron]"}, "shortest_distances_of_other_pairs_Å": {"Nb–Nb": 3.95}, "lowest_mixture_of_other_formulas": [{"formula": "NbPd2Au2", "space_group": "C2/m", "share_of_atoms": 0.833, "formation_energy_eV_per_atom": -0.324, "structure_is_by_analogy": true}, {"formula": "NbPd2", "space_group": "Immm", "share_of_atoms": 0.167, "formation_energy_eV_per_atom": -0.436, "structure_is_from": "the Materials Project"}], "energy_above_that_mixture_meV_per_atom": 16}, "notes_on_the_results": {"notes": ["The relaxed crystal is itself among the listed phases, one from Alexandria.", "No lower state came from starting with parallel or opposed spins."]}, "run_times": {"relaxation_and_ground_state": ["The learned potential PET-MAD, first guess at the structure, which DFT may not use (9 atoms): 11 s on 4 vCPUs (Intel Xeon).", "Our DFT code, r²SCAN single point, 3 runs (9 atoms): from 12 s (240 k-points, light settings) to 16 s (288 k-points, light settings) on 4 vCPUs (AMD EPYC), summing to 43 s.", "Our DFT code, r²SCAN single point, 9 runs: from 7 s (9 atoms, 240 k-points, spin-polarised, light settings) to 29 s (18 atoms, 120 k-points, spin-polarised, light settings) on 16 vCPUs (AMD EPYC), summing to 2.4 min.", "Our DFT code, r²SCAN relaxation (9 atoms, 288 k-points, 5 steps): 10 s on 16 vCPUs (AMD EPYC).", "Our DFT code, r²SCAN single point with band energies (9 atoms, 300 k-points, bands at 432 k-points): 19 s on 16 vCPUs (AMD EPYC).", "Our DFT code, r²SCAN single point with density of states (9 atoms, 144 k-points, 1,152-point k-mesh for the density of states): 14 s on 16 vCPUs (AMD EPYC).", "Our DFT code, r²SCAN+SOC single point with density of states (9 atoms, 144 k-points, 1,152-point k-mesh for the density of states): 40 s on 16 vCPUs (AMD EPYC).", "Together these used 63 vCPU-minutes."]}}